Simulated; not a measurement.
{"formula": "Ba12SrCa3Ru8O36", "space_group": "P-3m1", "property": "magnetic ground state among collinear orders", "method": {"name": "r²SCAN", "program": "dft", "known_error": "On insulators without a U in our tests, it told rightly whether a magnet has a net moment or is an antiferromagnet in 124 of 135, missed measured ordered moments by 0.4 μB on average, and gave an order to 9 of 22 that really have none. Its competing phases and elements may have used any of our builds. Put on one zero, their energies agreed within 0.13 meV per atom in nine of ten, but about one magnetic run in fifty ended in another state."}, "notes": ["The moments are spins alone, and a site's is that within a sphere whose radius is about 0.4 of its atom's shortest bond. That holds only a third to three quarters of a 4d or 5d ion's spin.", "A label such as Ru1 counts that element's sites, in the structure's order."], "caution": "Some of these results are doubtful; see the notes after them.", "structure": {"cell": {"a": 5.91, "c": 29.645}, "sites": [["Ba", "2c", 0, 0, 0.1307], ["Ba", "2c", 0, 0, 0.377], ["Ba", "2d", "1/3", "2/3", 0.0614], ["Ba", "2d", "1/3", "2/3", 0.2078], ["Ba", "2d", "1/3", "2/3", 0.5469], ["Ba", "2d", "1/3", "2/3", 0.6992], ["Sr", "1a", 0, 0, 0], ["Ca", "1b", 0, 0, 0.5], ["Ca", "2c", 0, 0, 0.2539], ["Ru", "2d", "1/3", "2/3", 0.332], ["Ru", "2d", "1/3", "2/3", 0.422], ["Ru", "2d", "1/3", "2/3", 0.824], ["Ru", "2d", "1/3", "2/3", 0.9147], ["O", "6i", 0.178, 0.822, 0.2981], ["O", "6i", 0.178, 0.822, 0.4559], ["O", "6i", 0.1782, 0.8218, 0.79], ["O", "6i", 0.1771, 0.8229, 0.9473], ["O", "6i", 0.4845, 0.5155, 0.377], ["O", "6i", 0.4853, 0.5147, 0.8688]], "relaxed_in": "r²SCAN", "starting_structure": "a calculated one from the Materials Project"}, "values": {"magnetic_order": "antiferromagnetic", "kind_of_order_is_decided_in_this_method": true, "net_moment_μB_per_formula_unit": 0.0, "site_moments_μB": {"Ru1": [1.41, -1.41], "Ru2": [1.41, -1.41], "Ru3": [1.42, -1.42], "Ru4": [1.4, -1.4], "O1": [0.18, -0.18], "O2": [0.18, -0.18], "O3": [0.18, -0.18], "O4": [0.19, -0.19]}, "list_of_orders": [{"order": "the ground state's order (spins opposed in all of the Ru1–Ru2 pairs at 2.73 Å, all of the Ru2–Ru2 pairs at 5.74 Å and all of the Ru4–Ru4 pairs at 6.11 Å)", "energy_meV_per_magnetic_atom": -62}, {"order": "spins opposed in all of the Ru1–Ru2 pairs at 2.73 Å, 2/3 of the Ru2–Ru2 pairs at 5.74 Å and 2/3 of the Ru4–Ru4 pairs at 6.11 Å", "energy_meV_per_magnetic_atom": -62}, {"order": "spins opposed in all of the Ru1–Ru2 pairs at 2.73 Å, 2/3 of the Ru2–Ru2 pairs at 5.74 Å and 1/3 of the Ru4–Ru4 pairs at 6.11 Å", "energy_meV_per_magnetic_atom": -61}, {"order": "parallel spins", "energy_meV_per_magnetic_atom": 0}]}, "ground_state": {"method": "r²SCAN", "program": "dft", "energy_above_hull_meV_per_atom": 0}, "notes_on_the_results": {"notes": ["By their coarse meshes of k-points, the list's energies can be several meV off.", "Spins are opposed in all of the Ru1–Ru2 pairs at 2.67 Å and in all of the Ru3–Ru4 pairs at 2.69 Å. The spins form alternating (001) layers, 2.7 to 5.1 Å apart.", "This is the lowest state found from 51 collinear starts. The list's distances and energies, per Ru, are from rougher runs with fewer k-points, on the structure relaxed from parallel spins. With the two compared states relaxed and with the full k-points, this state lies 70 meV per Ru below parallel spins. The list leaves out further states, from −59 up.", "Without a U, the gap in r²SCAN of a compound with moments on an open d shell can be several times too narrow.", "The ground state leaves out spin–orbit coupling, which is strong on Ru, and can change or remove the moments, and with them the order and any gap."]}}